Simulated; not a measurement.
{"formula": "SrIr2", "space_group": "P6_3/mmc", "property": "Mössbauer parameters", "of": {"nucleus": "193Ir"}, "method": {"name": "r²SCAN", "program": "dft", "known_error": "These runs use's own PAW data, which differ from the ground state's."}, "notes": ["Spin–orbit coupling is left out, which can move the gradients at and beside Ir. In our tests it moved some heavy elements' by next to nothing, and Bi's in Bi₂Se₃ by over half."], "caution": "Some of these results are doubtful; see the notes after them.", "structure": {"cell": {"a": 5.422, "c": 8.931}, "sites": [["Sr", "4f", "1/3", "2/3", 0.0683], ["Ir", "2a", 0, 0, 0], ["Ir", "6h", 0.8311, 0.6622, 0.25]], "relaxed_in": "r²SCAN", "starting_structure": "a calculated one from the Alexandria database"}, "values": {"sites": {"Ir1": {"isomer_shift_mm_per_s": 0.95, "quadrupole_splitting_mm_per_s": -2.15, "Vzz_1e21_V_per_m2": -14.0, "asymmetry": 0, "Vzz_axis": "along c"}, "Ir2": {"isomer_shift_mm_per_s": 1.22, "quadrupole_splitting_mm_per_s": -2.43, "Vzz_1e21_V_per_m2": -15.1, "asymmetry": 0.54, "Vzz_axis": "at right angles to c"}}, "mean_isomer_shift_mm_per_s": 1.15}, "ground_state": {"method": "r²SCAN", "program": "dft", "energy_above_hull_meV_per_atom": 56, "magnetic_order": "none"}, "notes_on_the_results": {"notes": ["The parameters are for atoms at rest. Velocities are for the γ ray of 73 keV. The splitting has the sign of eQVzz, for the ground level's tabulated quadrupole moment Q of +751 mb (Stone, IAEA, INDC(NDS)-0833, 2021). A site's number counts its element's sites in the structure's order.", "At Ir2, a coarser mesh of k-points changes the quadrupole splitting by 0.15 mm/s.", "By Löwdin's projections in the DFT code, Ir1's d orbitals hold 7.93 electrons, and dxy + dx²−y² − (dxz + dyz)/2 − dz² is +0.34, with z along the axis of Vzz; Ir2's d orbitals hold 7.97 electrons, and dxy + dx²−y² − (dxz + dyz)/2 − dz² is +0.31, with z along the axis of Vzz. These counts move charge from anions to cations, so they compare only between sites with like neighbours, and to about 0.03 electron. A positive imbalance makes Vzz more positive, but uneven p orbitals, which aren't counted, often outweigh it.", "The isomer shift is against Ir metal, from the density at the nucleus by a straight line that is fitted to the measured shifts of 7 sites. So few sites make the known error itself unsure, and five of them are complex ions, which we calculated in salts of our own choice.", "The remaining notes are on the crystal's structure and ground state.", "The crystal lies 56 meV per atom above another structure of this formula, one from our own calculations in space group P4_132."]}, "run_times": {"this_property": ["r²SCAN single point with electric field gradients (12 atoms, 1,008 k-points): 89 s on 4 vCPUs (Intel Xeon).", "r²SCAN single point with electric field gradients on a coarser k-mesh as a check (12 atoms, 486 k-points): 42 s on 4 vCPUs (Intel Xeon).", "r²SCAN single point (12 atoms, 486 k-points): 40 s on 4 vCPUs (Intel Xeon).", "Together these used 11 vCPU-minutes."]}}